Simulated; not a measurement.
{"formula": "BaCu2GaGe", "space_group": "P4/nmm", "property": "orbital make-up of the electronic states", "method": {"name": "r²SCAN, with Löwdin's projections of the states", "program": "our DFT code", "known_error": "In our tests on 61 crystals, our DFT code and VASP agreed within 0.05 eV on a centre and 1 point on a share nine times in ten, but another choice of orbitals often changes a share by 10 to 60% of itself, and typically moves a centre by 0.1 eV, or by 0.3 for an early metal's d and 0.7 for a metal's p."}, "notes": ["Our DFT code projects the states on free atoms' orbitals, made orthogonal by Löwdin's method, and our own script averages over energy, so counts and shares are approximate.", "A shell's centre is the mean energy of the middle 80% of its filled states, over all its element's atoms, and its marks are the means around their 10% and 90% points. Its count includes its share of the bonds, so a formally empty shell has one too.", "Energies are from the Fermi level, and states are counted down to −12 eV, or −17 for Ba 5p, Ga 4s, Ga 4p, Ge 4s and Ge 4p. A shell may have gaps between its marks, so its centre is a mean and needn't be a level. Weight in a distant band can pull a mark far out, and the centre too.", "Densities of states are of both spins, and are converged to about 5%, except beside narrow peaks and in dips. Those at the Fermi level are averaged over about 0.1 eV, so beside a steep edge they take in its tail.", "The rest of the states lies in shells that aren't named, such as most elements' outer s, or in no orbital, as between the atoms. Most metals' empty p shells aren't projected on, so their neighbours' counts and shares take in part of that weight.", "The empty d shell of Ba is projected on for the shares, and not for the counts.", "The d shell of Ba is wide enough to take in part of the neighbours' states, so its weight at the Fermi level can be too high.", "These states are calculated without spin–orbit coupling, which would split Ba 5p."], "structure": {"origin_choice": 2, "cell": {"a": 4.375, "c": 10.508}, "sites": [["Ba", "2c", 0.25, 0.25, 0.2446], ["Cu", "2a", 0.75, 0.25, 0], ["Cu", "2c", 0.25, 0.25, 0.6248], ["Ga", "2b", 0.75, 0.25, 0.5], ["Ge", "2c", 0.25, 0.25, 0.8832]], "relaxed_in": "r²SCAN", "starting_structure": "a calculated one from the Open Quantum Materials Database"}, "values": {"filled_shells": {"Ba 5p": {"electrons_per_atom": 6.0, "centre_eV": -13.08, "lower_mark_eV": -13.3, "upper_mark_eV": -11.5}, "Cu 3d": {"electrons_per_atom": 9.7, "centre_eV": -3.08, "lower_mark_eV": -3.7, "upper_mark_eV": -2.3}, "Ga 4s": {"electrons_per_atom": 1.4, "centre_eV": -5.91, "lower_mark_eV": -8.4, "upper_mark_eV": -1.7}, "Ga 4p": {"electrons_per_atom": 2.5, "centre_eV": -2.54, "lower_mark_eV": -7.7, "upper_mark_eV": -0.2}, "Ge 4s": {"electrons_per_atom": 1.7, "centre_eV": -8.28, "lower_mark_eV": -9.7, "upper_mark_eV": -3.5}, "Ge 4p": {"electrons_per_atom": 3.6, "centre_eV": -2.35, "lower_mark_eV": -5.0, "upper_mark_eV": -0.3}}, "states_at_the_fermi_level_per_eV_per_atom": 0.53, "mean_states_per_eV_per_atom_in_ranges_from_the_fermi_level": {"−1.5 to 0 eV": 0.52, "−0.3 to 0 eV": 0.61, "0 to 0.3 eV": 0.48, "0 to 1.5 eV": 0.36}, "shares_at_the_fermi_level_percent": {"Ge 4p": 28, "Ga 4p": 25, "Ba 5d": 23, "Cu 3d": 11, "Ga 4s": 2, "Ge 4s": 1, "the rest": 9}, "states_at_the_fermi_level_per_eV_per_atom_of_its_element": {"Ba 5d": 0.61, "Cu 3d": 0.15, "Ga 4s": 0.056, "Ga 4p": 0.67, "Ge 4s": 0.033, "Ge 4p": 0.74}}, "ground_state": {"method": "r²SCAN", "program": "our DFT code", "energy_above_hull_meV_per_atom": 103, "magnetic_order": "none"}, "notes_on_the_results": {"notes": ["Within 1.5 eV of the Fermi level the density of states, per eV and atom and averaged over about 0.1 eV, is highest (0.65) at −0.25 eV. Within 1.5 eV of the Fermi level it is lowest (0.19) at +1.40 eV."]}, "run_times": {"this_property": ["Our DFT code, r²SCAN single point with density of states, 2 runs (10 atoms, 256 k-points, 1,575-point k-mesh for the density of states): 14 to 30 s each on 16 vCPUs.", "Of these, the runs added for the analysis of the shells (methods run: r²SCAN) used 3.7 vCPU-minutes.", "Of these, the runs added for the analysis of the Fermi level (methods run: r²SCAN) used 8.0 vCPU-minutes.", "A calculation may also rest on runs that weren't added for it."]}}